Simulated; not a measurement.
{"step": "CH3I* → CH3* + I*", "face": "tetragonal MoSi₂(110)", "about": "Part of a network of reactions for the thermal atomic layer deposition of MoSi2 on itself. The slab was cut from the crystal at rev-vdW-DF2's lattice (a = 3.215, c = 7.867 Å), and is 6.8 Å thick, with its lowest 50% of atoms held and Mo and Si outermost. In rev-vdW-DF2 its surface energy is 8% above that of the lowest face that was tried, (112), at chemical potentials midway between those of the film's equilibria with its two neighbouring solids. In rev-vdW-DF2's tests of this slab with Cl, CO and an adatom, a finer k-mesh than the energies' moved an energy of adsorption by up to 0.005 eV (0.2%), a wider cell (where the site was the same) by 0.007 eV (0.3%), and more held layers by 0.04 eV (2.1%), where the percentages are of those energies' mean size. The film is taken to be this form of the crystal, though it may grow in another, or be amorphous.", "method": "Plane-wave PAW DFT in our DFT code. rev-vdW-DF2 made the structures and vibrations, from starts that learned potentials proposed, and r²SCAN+rVV10, optB88-vdW and RPBE are single points on those structures. optB88-vdW is close kin to rev-vdW-DF2, so their agreement shows little, and RPBE has no dispersion, so it binds large fragments too weakly. A star marks what is adsorbed. Each fragment is alone in its cell on a clean face, where a film that grows is crowded and rough. Energies are electronic, with no zero-point energy unless they say so. The slab is Mo28Si56, with its lowest 42 atoms held, in a cell of 1.25 nm² by 25 Å, with a dipole correction. Its k-mesh is 2×2 shifted for structures and 3×3 for energies, which are extrapolated from a Gaussian smearing of 0.2 eV. Each energy had a search for lower electronic states. rev-vdW-DF2's also tested for a magnet, and the other methods have spin only where it found one. Wavenumbers are with the slab held still, so by the reduced mass the stretch of a bond to one of its atoms is too low, by up to about half where that atom is much the lighter. Reactants and products are each at their lowest found, and apart, from runs that aren't among those timed here. Free molecules and solids were relaxed in rev-vdW-DF2 too, in cells and meshes of their own, and each method has one cutoff for them and the slab. Atoms count as bonded within 1.22 times the sum of their covalent radii plus 0.1 Å, and hollows of different stacking aren't told apart.", "search": "The learned potential PET-MAD began 18 scans and 40 guesses with the bonds half made, and refined the lowest, which it also tried at 24 other places. Another learned potential climbed from 32 copies of the lowest tops. DFT tried 3 of the lowest paths, and a lower one may exist. Moves between sites and conformers are taken to be faster than the step. One calculator jumped between all these structures, which is the likely cause of any warning on its trajectory's energy.", "known_errors": ["Against 15 barriers of small molecules on Ru, Rh, Ir and NiAl, derived from measurements (three are those of functionals that match molecular beams, one of them RPBE), the mean absolute error was 0.41 eV (46% of the mean size) in rev-vdW-DF2, 0.50 (55%) in r²SCAN+rVV10, 0.35 (39%) in optB88-vdW and 0.16 (18%) in RPBE. On average rev-vdW-DF2 put the 7 from the gas 0.56 eV (77%) too low, the 5 splittings on the surface 0.29 eV (31%) too low and the 3 recombinations 0.28 eV (22%) too high. In rev-vdW-DF2, 29 differences between them of over 0.2 eV (0.87 on average) were 58% off, and 86% had the right sign. So rev-vdW-DF2 missed our pass mark (0.2 eV and 25%, with differences under 50% off and 85% right in sign). RPBE met it. Trends between faces are barely tested. No measured case had a halogen, a precursor or a large ligand, or was on Mo or a silicide.", "A random 162 steps were searched again on PET-MAD alone, about three times as hard and from another seed. In rev-vdW-DF2 its top was over 0.1 eV lower (about 14% of a typical barrier) in 24, and that much higher in 11. Only 10 of the lower ones were converged saddles that lead to the products, and those were at most 0.5 eV lower.", "As a test of the program alone, VASP made r²SCAN+rVV10 single points on the same structures for 1099 steps of smaller fragments without spin. Its barriers differed from our DFT code's by a mean 0.004 eV (0.6% of their mean size), and by at most 0.03."], "outcome": "The top is a saddle that was converged on DFT's forces, with a negative curvature along its mode. DFT relaxations from its two sides gave the structures before and after it. Those could stop at 0.05 eV/Å, so either may be a shelf and no true minimum.", "top_above_the_reactants_eV": {"rev-vdW-DF2": 0.66, "r²SCAN+rVV10": 0.74, "optB88-vdW": 0.64, "RPBE": 0.85, "range": "0.21 eV, 29% of their mean size (0.10 eV without RPBE)"}, "top_above_the_free_molecule_eV": {"rev-vdW-DF2": -0.39, "r²SCAN+rVV10": -0.33, "optB88-vdW": -0.4, "RPBE": 0.5, "range": "0.90 eV, 222% of their mean size (0.07 eV without RPBE)", "signs": "differ, but only by RPBE's"}, "reaction_energy_eV": {"rev-vdW-DF2": -0.97, "r²SCAN+rVV10": -1.03, "optB88-vdW": -0.99, "RPBE": -0.79, "range": "0.24 eV, 25% of their mean size (0.06 eV without RPBE)", "signs": "agree"}, "rates": {"about": "By transition-state theory, at kT/h over the highest in free energy of the top and the two sides, with no tunnelling, diffusion or count of equivalent paths. Where two fragments meet, a constant is per site, and is to be multiplied by both coverages. The adsorbate's atoms vibrate harmonically on a rigid slab, with imaginary modes and those under 50 cm⁻¹ raised to that, which understates the entropy of what is loosely bound.", "°C": [200, 300, 400], "forward": {"rev-vdW-DF2_zero_point_change_to_the_top_eV": -0.09, "rev-vdW-DF2_prefactor_over_the_top_at_300_°C_per_s": "1.9e+12", "log10_rate_constant_per_s": {"rev-vdW-DF2": [6.2, 7.3, 8.1], "r²SCAN+rVV10": [5.2, 6.5, 7.4], "optB88-vdW": [6.3, 7.4, 8.2], "RPBE": [4.1, 5.6, 6.6], "range": [2.2, 1.8, 1.6], "range_without_RPBE": [1.1, 0.9, 0.8]}}, "backward": {"rev-vdW-DF2_zero_point_change_to_the_top_eV": -0.05, "rev-vdW-DF2_prefactor_over_the_top_at_300_°C_per_s": "2.1e+13", "log10_rate_constant_per_s": {"rev-vdW-DF2": [-3.6, -0.6, 1.6], "r²SCAN+rVV10": [-5.1, -1.8, 0.5], "optB88-vdW": [-3.7, -0.7, 1.5], "RPBE": [-3.8, -0.7, 1.5], "range": [1.5, 1.2, 1.1], "range_without_RPBE": [1.5, 1.2, 1.1]}}, "from_the_gas": {"about": "Of an ideal gas that is trapped at every collision, and then either leaves or takes this step, on 15 sites a nm².", "collisions_per_site_and_s_at_10_Pa": [6800.0, 6200.0, 5700.0], "log10_chance_per_collision": {"rev-vdW-DF2": [0.0, -0.1, -0.2], "r²SCAN+rVV10": [-0.1, -0.2, -0.4], "optB88-vdW": [0.0, -0.1, -0.1], "RPBE": [-8.1, -7.1, -6.3], "range": [8.1, 7.0, 6.2], "range_without_RPBE": [0.1, 0.1, 0.3]}}}, "in_rev-vdW-DF2": {"apart": {"CH3I*": "I to 1 Mo", "CH3*": "C to 1 Mo and 1 Si; H to 1 Mo", "I*": "I to 1 Mo"}, "along_the_path": {"before": {"eV_against_the_top_on_the_structures_mesh": -0.66, "parting_C1–I5_Å": 2.18, "bonded": "I to 1 Mo"}, "top": {"eV_against_the_top_on_the_structures_mesh": 0.0, "parting_C1–I5_Å": 2.73, "bonded": "I to 1 Mo"}, "after": {"eV_against_the_top_on_the_structures_mesh": -1.6, "parting_C1–I5_Å": 4.38, "bonded": "C to 1 Mo; I to 1 Mo"}}, "at_the_top": {"bonds_to_the_slab_Å": {"I5–Mo(s)": [2.84]}, "own_bonds_Å": {"C1–H2": 1.08, "C1–H3": 1.1, "C1–H4": 1.09}, "bader_charge_e": -0.32, "bader_charges_e": {"C1": -0.21, "H2": 0.06, "H3": -0.0, "H4": 0.06, "I5": -0.23}, "work_function_eV": {"clean": 4.45, "with_it": 4.47}, "d_band_centre_of_the_bonded_atoms_when_clean_eV": -0.11, "largest_move_of_a_slab_atom_Å": 0.13, "wavenumbers_cm-1": "305i 37 49 102 123 226 247 480 680 707 1286 1354 2829 3086 3200", "structure_Å": "C1 0.00 0.00 2.60; H2 -0.76 -0.76 2.43; H3 0.45 0.62 1.80; H4 0.57 -0.04 3.53; I5 -1.80 2.04 2.71; Mo(s) -2.43 2.49 -0.02"}}, "notes": ["No barrier was sought between the gas and its adsorbed state."], "run_times": ["a search for a fragment's poses with the learned potential PET-MAD (89 atoms): 195 s on 16 vCPUs (Intel Xeon).", "a search for a step's saddles with the learned potential PET-MAD (89 atoms): 1,025 s on 16 vCPUs (AMD EPYC).", "rev-vdW-DF2 search for a saddle and its ends in our DFT code, with the learned potential PET-MAD choosing the steps, 2 runs (89 atoms): 624 to 1,425 s each on 16 vCPUs (Intel Xeon).", "rev-vdW-DF2 relaxation of a slab in our DFT code (84 atoms): 23 s on 16 vCPUs (AMD EPYC).", "rev-vdW-DF2 single point on a slab in our DFT code, with a search for lower electronic states, 3 runs (84 to 89 atoms): 23 to 327 s each on 16 vCPUs (AMD EPYC).", "r²SCAN+rVV10 single point on a slab in our DFT code, with a search for lower electronic states, 2 runs (84 to 89 atoms): 89 to 276 s each on 16 vCPUs (AMD EPYC, Intel Xeon).", "optB88-vdW single point on a slab in our DFT code, with a search for lower electronic states, 2 runs (84 to 89 atoms): 34 to 127 s each on 16 vCPUs (AMD EPYC, Intel Xeon).", "RPBE single point on a slab in our DFT code, with a search for lower electronic states, 2 runs (84 to 89 atoms): 37 to 120 s each on 16 vCPUs (AMD EPYC, Intel Xeon).", "searches for saddles and their ends with a learned potential, and not DFT (89 atoms): 29 s on one shared H100.", "rev-vdW-DF2 force constants of an adsorbate by finite differences in our DFT code (89 atoms): 328 s on 16 vCPUs (AMD EPYC)."]}